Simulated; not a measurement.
{"formula": "KNa2IrO4", "space_group": "I-4", "property": "effective masses", "method": {"name": "r²SCAN without spin–orbit coupling or phonons, as the bare bands' conductivity masses, averaged over each edge's carriers at 300 K", "program": "The DFT code and BoltzTraP2 26.3.1", "known_error": "We have no test on magnets or on bands as narrow as its holes', whose masses depend strongly on the functional, and whose real carriers often hop as small polarons."}, "notes": ["A carrier's mass is the harmonic mean over directions.", "The distance to the next band is the least at one k-point, among the states within 0.1 eV of the edge.", "A density-of-states mass is that of one band with both spins which would hold as many carriers.", "Spin–orbit coupling on its heavy atoms can change the masses markedly.", "The moments are held in their order, which a real crystal may have lost at 300 K. Another order, even of nearly the same energy, can halve or double a heavy mass.", "Coordinates of k are in the reciprocal axes of the conventional cell.", "The remaining notes are on the crystal's structure and ground state.", "The ground state's two gaps alone don't show whether spin–orbit coupling has inverted the bands.", "The magnetic orders were compared without spin–orbit coupling, which is strong on Ir, and can change which is lowest.", "r²SCAN can choose the wrong magnetic order, or give one to a crystal that really has none."], "caution": "Some of these results are doubtful; see the notes after them.", "values": {"electron_mass_mₑ": 1.3, "electron_masses_by_direction_mₑ": {"in the ab plane": 0.94, "along c": 5.0}, "electron_density_of_states_mass_mₑ": 0.96, "effective_density_of_conduction_states_at_300_K_per_cm3": 2.4e+19, "conduction_bottom_at": "zone-boundary point k = (0, 0, 1)", "distance_to_the_next_conduction_band_of_its_spin_eV": 4.4, "distance_to_the_conduction_bottom_of_the_other_spin_eV": 0.47, "hole_mass_mₑ": 13, "hole_masses_by_direction_mₑ": {"in the ab plane": 21, "along c": 7.6}, "hole_density_of_states_mass_mₑ": 11, "effective_density_of_valence_states_at_300_K_per_cm3": 9.7e+20, "valence_top_at": "zone-boundary point k = (0.5, 0.5, 0)", "distance_to_the_next_valence_band_of_its_spin_eV": 0.0, "distance_to_the_valence_top_of_the_other_spin_eV": 0.8}, "structure": {"cell": {"a": 5.86, "c": 6.936}, "sites": [["K", "2a", 0, 0, 0], ["Na", "2b", 0, 0, 0.5], ["Na", "2c", 0, 0.5, 0.25], ["Ir", "2d", 0, 0.5, 0.75], ["O", "8g", 0.2057, 0.2613, 0.7355]], "relaxed_in": "r²SCAN", "starting_structure": "a calculated one from the Alexandria database"}, "ground_state": {"method": "r²SCAN", "program": "dft", "energy_above_hull_meV_per_atom": 101, "magnetic_order": "ferromagnetic"}, "notes_on_the_results": {"notes": ["The gap of these bands, 0.24 eV, is well under HSE06's, 1.45, but HSE06 can overstate the gaps of such compounds, so either may be the nearer.", "The real crystal may be a metal, without these band edges.", "The remaining notes are on the crystal's structure and ground state.", "Without a U, the gap in r²SCAN of a compound with moments on an open d shell can be several times too narrow."]}, "run_times": {"this_property": ["r²SCAN single point with band energies, 5 runs (8 atoms, 8×8×8 k-mesh, spin-polarised): from 13 s (bands at 127 k-points) to 71 s (bands at 320 k-points) on 16 vCPUs (Intel Xeon), summing to 2.6 min.", "BoltzTraP2, band interpolation and Boltzmann transport (8 atoms, 4 bands, 402 irreducible k-points): 5 s on 4 vCPUs (AMD EPYC).", "Together these used 42 vCPU-minutes."]}}